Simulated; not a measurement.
{"formula": "Eu5Ru2O12", "space_group": "C2/m", "property": "magnetic ordering temperature, exchange couplings and magnons", "method": {"name": "r²SCAN+U (U = 5.4 eV on Eu) linear response, with a classical Monte Carlo", "program": "The DFT code and UppASD 6.0.2", "known_error": "Our tests had too few crystals with such spins to give its error."}, "notes": ["These values belong to the calculated collinear order, which may well not be the real one, and another order would have others.", "The spins are turned slightly, with all the electrons free to relax, and the energy is mapped on E = −Σ J e·e over pairs of unit vectors, so a positive J favours parallel spins.", "The response is on a k-mesh of 48 points, with 392 empty bands and a smearing of 0.05 eV.", "The Curie–Weiss temperature is much rougher than an ordering temperature, and can have the wrong sign where couplings compete.", "With a U the couplings and magnons may still be too strong. Classical spins order too low, which can hide that in the temperature.", "An element's sites are numbered as they come in the structure.", "The remaining notes are on the crystal's structure and ground state.", "r²SCAN puts Eu's filled 4f levels too high, which narrows the gap of a compound of divalent Eu or closes it, and its volume can be 5% too small. It also binds trivalent Eu too weakly, by about 0.6 eV for each Eu atom beyond its usual error, in our test against measurement.", "Beside the open 4f shell of trivalent Ce, Eu or Yb, the gap in r²SCAN usually opens at the 4f levels, and was 4 to 8 times too narrow in our tests on five oxides.", "r²SCAN can choose the wrong magnetic order, or give one to a crystal that really has none."], "caution": "The crystal's structure or ground state is in some doubt; see the notes after the results.", "values": {"neel_temperature_K": null}, "structure": {"cell": {"a": 12.561, "b": 5.849, "c": 7.495, "beta": 107.53}, "sites": [["Eu", "2a", 0, 0, 0], ["Eu", "4i", 0.3061, 0, 0.1427], ["Eu", "4i", 0.3112, 0, 0.6693], ["Ru", "4h", 0, 0.2357, 0.5], ["O", "4i", 0.0006, 0, 0.6878], ["O", "4i", 0.4993, 0, 0.3248], ["O", "8j", 0.1542, 0.2503, 0.0761], ["O", "8j", 0.1605, 0.2573, 0.5797]], "relaxed_in": "r²SCAN", "starting_structure": "a calculated one from the Open Quantum Materials Database"}, "ground_state": {"method": "r²SCAN", "program": "dft", "energy_above_hull_meV_per_atom": 0, "magnetic_order": "antiferromagnetic"}, "notes_on_the_results": {"notes": ["None of the figures below is given as a value, since its Eu has the moment of the trivalent ion, whose real orbital moment cancels its spin, so that the real crystal may lack the model's spins on Eu.", "In this calculation it is an insulator. Its spins are Eu1 5.99, Eu2 6.01, Eu3 6.03 and Ru 2.11 μB, as the DFT code shares out the whole cell's spin among its atoms, which gives them much of what they induce around them. The moments on O1 (0.18 μB) and O4 (0.14 μB) count as induced, and not as spins.", "The chief couplings in meV, each with the first atom's number of such neighbours and how their spins lie: Ru–Ru +84.7 (1 at 2.76 Å, parallel), −22.5 (1 at 3.09 Å, opposed); Eu3–Ru +3.8 (2 at 3.38 Å, half opposed), +2.7 (2 at 3.98 Å, parallel); Eu2–Ru +3.6 (2 at 3.40 Å, half opposed); Eu2–Eu3 +0.30 (1 at 3.57 Å, opposed); Eu2–Eu2 −0.05 (1 at 3.65 Å, parallel), +0.03 (1 at 3.65 Å, opposed); Eu1–Ru −1.5 (4 at 3.99 Å, opposed).", "All of one atom's couplings add up to: Eu1 +5.32, Eu2 +0.24, Eu3 +5.45, Ru +115 meV. In such a sum each counts as positive where it favours this order. The model fades them out between 7 and 14 Å, and each sum is of the faded ones, though the chief couplings are given whole. In the model, parallel spins lie 4.2 meV per spin above this order, with the structure held.", "Cooled in UppASD, the model ends in a spiral or canted state, 0.47 meV per spin below this order. That gain is 2.6% of the cooled state's energy. In that state the Eu3–Ru pairs at 3.38 Å that are opposed in this order have a mean cosine of +0.51, and the Eu2–Ru pairs at 3.40 Å that are opposed in this order have a mean cosine of +0.24.", "In a classical Monte Carlo (UppASD) it is disordered even at a twenty-fifth of the 410 K of mean field, so no ordering temperature or magnons are given. Its couplings of over a twentieth of the strongest join the spins only into chains. The Curie–Weiss temperature is +27 K.", "With the same couplings, quantum spins that all had one S would have mean-field and Curie–Weiss temperatures (S + 1)/S times as large as these classical ones. But the model's moments differ in size, and if the real spins do too, no such factor holds.", "The remaining notes are on the crystal's structure and ground state.", "Its Eu has a moment of about 6 μB, which marks it as trivalent, or nearly so. The real trivalent ion has no moment in its ground state, since its orbital moment, which is left out here, cancels its spin. r²SCAN also puts its one empty majority-spin 4f level at or just above the Fermi level, which closes any real gap or makes it far too narrow.", "In its magnetic order, a distortion strains the crystal by up to 0.7% and shifts atoms by up to 0.03 Å, which is averaged out in the structure that is given.", "The ground state leaves out spin–orbit coupling, which is strong on Ru, and can change or remove the moments, and with them the order and any gap."]}, "run_times": {"this_property": ["r²SCAN+U single point (38 atoms, 32 k-points, spin-polarised, light settings): 23 s on 16 vCPUs (AMD EPYC).", "r²SCAN+U single point with exchange couplings (38 atoms, 48 k-points, spin-polarised): 1.9 h on 32 vCPUs (Intel Xeon).", "UppASD, classical Heisenberg Monte Carlo temperature scan with the model's ground state (14 spins and 2,174 couplings per cell, supercells of some thousands of spins): 33 s on 16 vCPUs (AMD EPYC).", "Together these used 61 vCPU-hours."]}}